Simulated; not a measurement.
{"material": "amorphous SiO₂/largely crystalline HfO₂ with an oxide layer of 75% Ti and 25% Dy", "family": "dipole layers between amorphous silica and largely crystalline hafnia", "design": {"dopant": "Dy", "codopant": "Ti", "share": 75}, "added_cations_1e14_per_cm2": {"Dy": 1.81, "Ti": 5.44}, "method": "Learned potentials made this structure. NEP89 quenched the two films, and PET-MAD relaxed them, and then, with every mass set to 25 u, melted the middle of the stack at 5000 K, held it at 3200 K for 4.5 ps, cooled it to 1400 K in 9 ps and then to 100 K, and relaxed it. r²SCAN in our DFT code at 500 eV (PAW, Γ point, dipole correction) then relaxed it for up to 12 steps, towards 0.12 eV/Å. Atoms tagged 0 stayed where the potentials put them, and those tagged 2 moved as one body. The undoped stacks' and crystalline oxides' values were calculated beforehand in our DFT code, with the same PAW files. A threshold shift is the vacuum step of a blank, which is the same stack with a layer of HfO₂, less this stack's. The learned potential is poor for open 4f shells, so it melted Y in place of Dy, and only the DFT relaxation tells the two apart. There Dy is trivalent, with its 4f electrons held in the core, so their levels are left out of the gap.", "check_against_measurements": "This method missed its check: for six elements, differences between mean shifts were 0.32 V off, where 0.25 was allowed and predicting no change gives 0.44. That supports a large change's direction, and not its size. The other quantities are unchecked. Measured with Dy alone, in other stacks: about −0.25 V from a 1 nm cap, of which an unknown share reached the interface (Van Elshocht et al., Journal of Vacuum Science and Technology B 27, 209, 2009). Measured with Ti alone, in other stacks: about +0.25 V for 1 nm of its oxide (Maeng et al., Applied Physics Letters 96, 082905, 2010).", "limits": "There is no silicon channel, gate metal or fixed charge, and the layer was put at the interface by hand. The potentials have no explicit long-range electrostatics. PET-MAD's energies favour large dipoles more than r²SCAN's do, so it probably exaggerates differences between layers. The slab's free faces can set its gap. The melt's height is fixed by an assumed volume for each oxide, which the added thickness mostly repeats.", "note": "This is one small glass. Its step scatters from glass to glass by 0.6 to 1.2 V, depending on the layer, so only the mean of many is a prediction. A state's shares are as our DFT code divides it among the atoms, and another division would give other shares.", "caution": "Some of these results are doubtful; see the notes after them.", "zero_of_the_shifts": "The blank only adds HfO₂ to HfO₂, which should shift nothing, yet its vacuum step lies 0.26 ± 0.05 V from that of the stack with no layer, for an unknown cause. So the zero of these shifts is unsure by about that much, and those from the blank were mostly more negative than the measured ones. This layer's mean shift is negative from the blank and positive from the stack with no layer, so the calculation doesn't show which way it moves a threshold.", "threshold_shift_of_all_cells_V": {"mean": -0.011, "standard_error": 0.064, "cells": 127, "mean_from_the_stack_with_no_layer": 0.257}, "r2SCAN": {"vacuum_step_hafnia_less_silica_eV": -0.103, "slab_gap_eV": 2.415, "highest_filled_state_shares": {"O": 0.95, "Si": 0.0, "Hf": 0.05, "Ti": 0.0, "Dy": 0.0}, "lowest_empty_state_shares": {"O": 0.22, "Si": 0.0, "Hf": 0.03, "Ti": 0.75, "Dy": 0.0}, "threshold_shift_V": -1.587, "largest_force_left_eV_per_angstrom": 0.11, "dopants": {"Dy": {"effective_coordination_number": 5.56, "oxygen_bond_angstrom": 2.274, "share_of_its_oxygens_on_Si": 0.31, "share_of_its_oxygens_on_Hf": 0.62}, "Ti": {"effective_coordination_number": 4.56, "oxygen_bond_angstrom": 1.883, "share_of_its_oxygens_on_Si": 0.18, "share_of_its_oxygens_on_Hf": 0.64}}, "Si_O_Si_bridges": 45, "oxygens_on_one_Si": 6, "O_O_bonds": 0}, "structure_from_the_learned_potentials": {"cell_angstrom": [10.5, 10.5, 29.0], "elements": "O O O O O O O O O Si O O Si Si O Si Si Si O O O O O O O Si O O O O O Si O O O O O O O O O O Si Si Si O Si O O O Si O O O Si Si O O Si Si Si O Si O Si Si O O Si O Si Si O Hf O O O O O O O Hf Hf O O O Hf Hf O Hf O O O Hf Hf O Hf O O O Hf O O O O O O Hf O O O O Hf O O Hf O Hf Hf O O O O Hf O Hf O O O O O Hf O Hf Hf O Hf Hf O Hf O Hf O O O Ti O O Ti Ti O Ti O O O Dy O O Ti O O O O O O Ti Dy", "tags": "10010001001010111010110111011000110111100011001000000010111011111011000022212112122111212112221111111212121121222111112212211211122222122122212211111111111111111111111", "positions_angstrom": [[2.522, 2.484, 10.481], [7.977, 2.748, 6.922], [0.426, 9.484, 7.505], [1.719, 8.589, 10.805], [2.584, 2.646, 5.795], [4.185, 0.449, 6.256], [9.515, 9.741, 5.318], [2.15, 6.202, 10.087], [2.039, 4.202, 7.821], [7.746, 1.691, 8.118], [10.336, 9.602, 12.271], [6.371, 1.012, 7.661], [2.364, 1.154, 9.565], [0.568, 9.525, 5.878], [6.258, 0.046, 18.137], [5.27, 5.01, 9.758], [2.86, 7.474, 10.872], [9.56, 9.828, 8.292], [6.037, 10.265, 10.438], [1.297, 8.131, 5.381], [8.637, 6.116, 10.14], [3.621, 0.2, 9.872], [8.597, 4.931, 5.681], [8.31, 8.092, 11.802], [7.478, 2.003, 9.676], [3.322, 3.37, 11.59], [0.085, 3.268, 6.293], [7.864, 5.751, 12.599], [5.771, 6.009, 10.965], [8.351, 9.051, 7.537], [9.152, 0.88, 8.122], [5.559, 10.349, 6.914], [5.75, 4.416, 13.157], [10.463, 6.46, 12.022], [2.138, 6.81, 7.556], [1.044, 0.487, 10.255], [9.508, 9.306, 9.813], [6.353, 2.067, 11.89], [2.336, 4.433, 12.287], [9.245, 4.48, 8.265], [2.243, 1.184, 7.947], [7.773, 6.522, 7.632], [8.904, 6.567, 11.66], [4.158, 7.603, 13.78], [9.147, 3.828, 6.756], [1.614, 5.299, 5.498], [5.739, 2.81, 13.16], [8.038, 7.598, 5.295], [1.598, 0.23, 5.545], [6.657, 4.666, 8.892], [1.607, 3.85, 6.303], [4.051, 5.562, 8.815], [10.165, 6.702, 6.661], [6.602, 9.758, 5.774], [6.964, 1.03, 10.863], [1.216, 6.734, 6.221], [9.51, 8.571, 15.296], [3.655, 6.914, 15.155], [4.766, 9.583, 9.677], [2.69, 1.112, 6.378], [6.251, 5.813, 12.516], [3.196, 7.184, 12.471], [8.993, 9.445, 11.328], [4.211, 8.176, 10.267], [1.267, 9.953, 11.488], [8.066, 5.465, 8.812], [4.589, 3.828, 10.656], [8.203, 0.303, 11.606], [8.619, 6.443, 6.259], [5.19, 9.317, 8.146], [2.451, 5.576, 8.569], [8.099, 9.102, 5.925], [5.488, 3.925, 21.888], [4.018, 7.426, 23.275], [2.722, 2.179, 23.65], [10.382, 5.968, 16.325], [5.164, 9.176, 23.7], [6.886, 5.775, 20.123], [7.966, 5.521, 15.61], [8.017, 3.927, 21.698], [1.102, 3.325, 17.547], [6.604, 5.676, 22.178], [1.353, 2.179, 22.175], [1.402, 2.231, 20.103], [9.248, 2.617, 19.216], [1.887, 4.997, 14.996], [1.355, 9.178, 22.173], [8.713, 7.196, 16.479], [10.416, 2.176, 23.702], [2.708, 0.638, 19.583], [9.636, 7.666, 18.178], [2.723, 9.18, 23.647], [2.721, 5.682, 23.649], [4.018, 0.426, 23.278], [7.625, 3.969, 19.528], [6.783, 2.14, 19.974], [0.409, 3.876, 19.395], [1.698, 7.908, 17.546], [10.193, 4.625, 13.723], [9.433, 0.359, 17.262], [8.236, 7.227, 19.648], [2.768, 7.428, 21.69], [1.38, 9.091, 19.975], [5.162, 5.675, 23.7], [4.036, 1.846, 18.911], [7.972, 5.678, 23.654], [6.159, 4.11, 18.111], [8.03, 1.311, 15.485], [0.238, 3.928, 21.888], [6.865, 8.789, 20.073], [0.239, 7.428, 21.887], [10.416, 9.177, 23.7], [9.268, 7.427, 23.28], [9.237, 9.774, 19.603], [7.403, 1.967, 17.228], [5.498, 8.744, 18.677], [1.177, 7.344, 14.325], [0.18, 9.404, 18.343], [4.016, 3.925, 23.278], [8.018, 0.427, 21.696], [9.27, 5.224, 19.324], [7.974, 2.179, 23.655], [8.019, 7.426, 21.696], [8.072, 0.806, 19.017], [1.474, 5.676, 19.944], [6.605, 2.178, 22.18], [3.771, 9.382, 19.355], [6.538, 2.239, 14.432], [2.791, 5.564, 17.278], [2.767, 0.428, 21.692], [5.49, 0.428, 21.888], [9.27, 0.426, 23.279], [0.239, 0.427, 21.884], [1.353, 5.679, 22.174], [2.554, 7.34, 19.39], [5.164, 2.176, 23.705], [6.606, 9.177, 22.178], [5.393, 2.216, 17.58], [5.492, 7.426, 21.887], [9.268, 3.927, 23.282], [7.973, 9.18, 23.653], [0.527, 1.482, 16.427], [2.765, 3.928, 21.694], [10.415, 5.678, 23.703], [4.303, 3.579, 16.41], [2.51, 3.928, 16.356], [9.493, 2.856, 15.875], [4.396, 9.22, 14.115], [1.858, 6.765, 15.981], [0.181, 9.552, 14.373], [5.639, 7.012, 13.416], [1.135, 5.62, 13.243], [4.077, 2.486, 12.887], [7.15, 7.207, 17.86], [7.199, 9.992, 15.275], [5.093, 5.802, 17.137], [1.472, 0.508, 17.979], [9.825, 0.668, 14.615], [5.495, 9.712, 15.659], [5.228, 8.289, 16.677], [2.01, 2.329, 15.346], [2.075, 10.45, 12.748], [1.458, 10.175, 15.477], [4.427, 6.897, 18.904], [4.661, 0.797, 16.027], [9.528, 4.619, 15.388], [3.146, 0.814, 14.353]]}, "structure_after_r2SCAN": {"cell_angstrom": [10.5, 10.5, 29.0], "elements": "O O O O O O O O O Si O O Si Si O Si Si Si O O O O O O O Si O O O O O Si O O O O O O O O O O Si Si Si O Si O O O Si O O O Si Si O O Si Si Si O Si O Si Si O O Si O Si Si O Hf O O O O O O O Hf Hf O O O Hf Hf O Hf O O O Hf Hf O Hf O O O Hf O O O O O O Hf O O O O Hf O O Hf O Hf Hf O O O O Hf O Hf O O O O O Hf O Hf Hf O Hf Hf O Hf O Hf O O O Ti O O Ti Ti O Ti O O O Dy O O Ti O O O O O O Ti Dy", "tags": "10010001001010111010110111011000110111100011001000000010111011111011000022212112122111212112221111111212121121222111112212211211122222122122212211111111111111111111111", "positions_angstrom": [[2.426, 2.438, 10.415], [7.977, 2.748, 6.922], [0.426, 9.484, 7.505], [1.592, 8.452, 10.649], [2.584, 2.646, 5.795], [4.185, 0.449, 6.256], [9.515, 9.741, 5.318], [2.112, 6.106, 10.077], [2.039, 4.202, 7.821], [7.746, 1.691, 8.118], [10.443, 9.581, 12.256], [6.371, 1.012, 7.661], [2.355, 1.092, 9.542], [0.568, 9.525, 5.878], [5.722, -0.613, 17.82], [5.246, 4.963, 9.754], [2.787, 7.411, 10.843], [9.56, 9.828, 8.292], [6.073, 10.155, 10.443], [1.297, 8.131, 5.381], [8.49, 6.215, 10.128], [3.675, 0.219, 9.807], [8.597, 4.931, 5.681], [8.39, 8.129, 11.939], [7.475, 1.958, 9.682], [3.268, 3.276, 11.508], [0.085, 3.268, 6.293], [7.734, 5.797, 12.609], [5.665, 5.922, 11.013], [8.351, 9.051, 7.537], [9.152, 0.88, 8.122], [5.559, 10.349, 6.914], [5.736, 4.231, 13.146], [10.346, 6.291, 11.9], [2.138, 6.81, 7.556], [1.02, 0.376, 10.128], [9.445, 9.287, 9.81], [6.262, 1.97, 11.83], [2.272, 4.342, 12.182], [9.245, 4.48, 8.265], [2.243, 1.184, 7.947], [7.773, 6.522, 7.632], [8.792, 6.562, 11.661], [3.896, 7.348, 13.827], [9.147, 3.828, 6.756], [1.614, 5.299, 5.498], [5.593, 2.631, 13.113], [8.038, 7.598, 5.295], [1.598, 0.23, 5.545], [6.657, 4.666, 8.892], [1.607, 3.85, 6.303], [4.051, 5.562, 8.815], [10.165, 6.702, 6.661], [6.602, 9.758, 5.774], [6.966, 0.954, 10.854], [1.216, 6.734, 6.221], [9.443, 8.172, 15.862], [3.233, 6.446, 15.011], [4.76, 9.543, 9.685], [2.69, 1.112, 6.378], [6.124, 5.687, 12.565], [3.027, 7.106, 12.43], [9.058, 9.462, 11.358], [4.141, 8.155, 10.265], [1.321, 9.853, 11.362], [8.066, 5.465, 8.812], [4.54, 3.737, 10.577], [8.233, 0.302, 11.63], [8.619, 6.443, 6.259], [5.19, 9.317, 8.146], [2.451, 5.576, 8.569], [8.099, 9.102, 5.925], [4.865, 3.362, 21.681], [3.396, 6.862, 23.068], [2.1, 1.615, 23.443], [10.12, 5.407, 16.213], [4.542, 8.612, 23.494], [6.348, 5.241, 19.934], [7.824, 4.958, 15.307], [7.395, 3.364, 21.491], [0.624, 2.765, 17.361], [5.982, 5.112, 21.972], [0.731, 1.615, 21.968], [0.81, 1.63, 19.887], [8.699, 2.023, 19.185], [1.453, 4.532, 14.811], [0.732, 8.614, 21.966], [8.422, 6.537, 16.445], [9.793, 1.612, 23.495], [2.089, 0.067, 19.376], [9.294, 6.923, 18.191], [2.101, 8.617, 23.441], [2.099, 5.118, 23.442], [3.395, -0.138, 23.071], [7.086, 3.447, 19.355], [6.13, 1.587, 19.678], [-0.133, 3.311, 19.203], [1.275, 7.436, 17.36], [9.949, 4.227, 13.337], [8.978, 0.04, 17.174], [7.707, 6.729, 19.472], [2.145, 6.864, 21.484], [0.747, 8.542, 19.742], [4.54, 5.111, 23.493], [3.445, 1.251, 18.725], [7.35, 5.115, 23.447], [5.662, 3.653, 17.919], [7.663, 0.852, 15.422], [-0.385, 3.365, 21.682], [6.271, 8.245, 19.899], [-0.384, 6.864, 21.68], [9.794, 8.614, 23.494], [8.646, 6.864, 23.074], [8.557, 9.069, 19.254], [6.918, 1.461, 17.136], [4.856, 8.157, 18.597], [0.719, 7.014, 14.228], [-0.423, 8.817, 18.017], [3.394, 3.361, 23.072], [7.396, -0.136, 21.489], [8.723, 4.604, 19.062], [7.352, 1.616, 23.448], [7.397, 6.863, 21.489], [7.583, 0.297, 18.855], [0.89, 5.109, 19.75], [5.983, 1.614, 21.973], [3.18, 8.817, 19.283], [6.224, 1.894, 14.379], [2.292, 5.083, 17.13], [2.145, -0.136, 21.485], [4.867, -0.136, 21.681], [8.648, -0.138, 23.072], [-0.383, -0.136, 21.677], [0.731, 5.115, 21.968], [1.961, 6.799, 19.265], [4.542, 1.613, 23.498], [5.983, 8.613, 21.971], [4.906, 1.758, 17.544], [4.869, 6.863, 21.68], [8.645, 3.363, 23.075], [7.351, 8.616, 23.446], [0.164, 0.934, 16.169], [2.143, 3.364, 21.487], [9.793, 5.114, 23.496], [3.804, 3.124, 16.299], [2.033, 3.433, 16.197], [9.161, 2.348, 15.532], [4.07, 8.908, 14.273], [1.464, 6.302, 15.899], [-0.093, 8.902, 14.403], [5.404, 6.773, 13.518], [0.899, 5.291, 13.076], [3.951, 2.388, 12.796], [6.763, 6.586, 17.641], [6.827, 9.539, 15.204], [4.587, 5.339, 16.986], [1.002, -0.15, 17.678], [9.426, -0.02, 14.617], [5.213, 9.353, 15.912], [4.733, 7.738, 16.614], [1.607, 1.87, 15.132], [2.442, 10.366, 12.31], [1.265, 9.734, 15.097], [3.856, 6.336, 18.788], [4.327, 0.483, 15.964], [9.385, 4.112, 15.064], [3.031, 0.518, 14.205]]}, "notes_on_the_results": {"known_limit": "Where our DFT code holds a lanthanide's 4f shell in the core, it uses pslibrary's PAW files with an added f projector. That projector was set by agreement with VASP, so a repeat in VASP isn't wholly independent. "}, "run_times": ["melt and quench of 2 cells with the learned potential PET-MAD, 64 runs (167 atoms): 2,048 to 5,146 s each on 4 vCPUs (AMD EPYC, Intel Xeon).", "r²SCAN relaxation in our DFT code, 127 runs (167 atoms): 100 to 1,174 s each on 16 vCPUs (AMD EPYC, Intel Xeon).", "HSE06 single point in our DFT code, 4 runs (167 atoms): 507 to 1,115 s each on 16 vCPUs (AMD EPYC, Intel Xeon)."]}